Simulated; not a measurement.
{"formula": "BaNpNbO6", "space_group": "P-31c", "property": "relaxed structure and formation energy", "method": {"name": "r²SCAN", "program": "dft", "known_error": "On compounds of Pa to Cm in our tests, with or without rVV10, it missed over 50 measured formation enthalpies by 0.07 to 0.08 eV per atom and 147 volumes by 2.2% on average."}, "notes": ["A learned potential took the relaxation's first steps, and DFT finished it. No distortion of lower symmetry was looked for, except any that an order of spins or orbitals brings, so the crystal may be unstable against one.", "The values with spin–orbit coupling rest on a further run, with no atom moved and the spins started along c. All the others leave it out. With Pa to Cm we haven't tested the coupling's effect on the formation energy against measurement, and it can differ much between functionals and between programs.", "The hull is built from a list of measured and predicted phases of these elements, in the same method. Most of those were relaxed by a learned potential and then loosely by DFT, which in a few left the potential's cell as it was.", "In our tests the cohesive energies of 22 transition metals missed by 0.4 eV per atom on average, and a compound carries its elements' errors in proportion.", "In our tests the cohesive energies of Th to Cm missed by up to 1 eV per atom.", "The formation energy is relative to bcc Ba, α-Np, bcc Nb and O₂ molecules.", "Our list of phases has no other structure of this formula, so none was compared.", "A partly filled 5f shell has several states in r²SCAN, and a calculation can end in one that is up to 0.1 eV per atom above the lowest, with another gap and another ranking of the magnetic orders.", "The moments on neptunium are the spins alone, without the orbital moment, which opposes the spin and is usually as large or larger. The real moments on neptunium, and their order, may be quite different, or they may vanish.", "Neptunium has no stable isotope, so this crystal is radioactive.", "With spin–orbit coupling a gap in r²SCAN is usually too narrow, so it needn't be nearer the real one than the gap without.", "r²SCAN can choose the wrong magnetic order, or give one to a crystal that really has none."], "caution": "Some of these results are doubtful; see the notes after them.", "structure": {"cell": {"a": 5.604, "c": 11.134}, "sites": [["Ba", "2b", 0, 0, 0], ["Np", "2c", "1/3", "2/3", 0.25], ["Nb", "2d", "2/3", "1/3", 0.25], ["O", "12i", 0.0178, 0.3935, 0.6502]], "relaxed_in": "r²SCAN", "before_relaxation": {"source": "a calculated one from the Alexandria database", "space_group": "P-31c", "cell": {"a": 5.646, "c": 11.325}, "sites": [["Ba", "2b", 0, 0, 0], ["Np", "2c", "1/3", "2/3", 0.25], ["Nb", "2d", "2/3", "1/3", 0.25], ["O", "12i", 0.014, 0.3887, 0.6515]]}}, "values": {"formation_energy_eV_per_atom": -3.179, "energy_above_hull_meV_per_atom": 92, "cohesive_energy_eV_per_atom": 6.5, "band_gap_eV": 0.77, "gap_is_direct": false, "least_direct_gap_eV": 0.92, "density_g_per_cm3": 6.18, "volume_Å3_per_atom": 16.82, "magnetic_order": "ferromagnetic", "kind_of_order_is_decided_in_this_method": false, "net_moment_μB_per_formula_unit": 2.0, "formation_energy_with_spin_orbit_eV_per_atom": -3.194, "band_gap_with_spin_orbit_eV": 0.48, "dimensions_of_bonding": 3, "is_polar": false, "nearest_neighbours_Å": {"Nb–O": 2.0, "Np–O": 2.13, "Ba–O": 2.73}, "neighbours": {"Ba": "6 O at 2.73 Å [BaO₆ octahedron, angles 86 to 94°]", "Np": "6 O at 2.13 Å [NpO₆ octahedron, angles 74 to 97°]", "Nb": "6 O at 2.00 Å [NbO₆ octahedron, angles 80 to 97°]", "O": "1 Nb at 2.00 Å, 1 Np at 2.13 Å and 1 Ba at 2.73 Å"}, "shortest_distances_of_other_pairs_Å": {"Np–Nb": 3.24}, "lowest_mixture_of_other_formulas": [{"formula": "BaNb2O6", "space_group": "P2_1/c", "share_of_atoms": 0.5, "formation_energy_eV_per_atom": -3.121, "structure_is_from": "the Materials Project"}, {"formula": "BaNpO4", "space_group": "Pbcm", "share_of_atoms": 0.333, "formation_energy_eV_per_atom": -3.286, "structure_is_from": "the Materials Project"}, {"formula": "NpO2", "space_group": "Fm-3m", "share_of_atoms": 0.167, "formation_energy_eV_per_atom": -3.689, "structure_is_from": "the Materials Project"}], "energy_above_that_mixture_meV_per_atom": 92}, "notes_on_the_results": {"notes": ["Through its 6 O, Ba shares corners with 6 Np and 6 Nb. Through its 6 O, Np shares edges with 3 Nb, and corners with 6 Ba. Through its 6 O, Nb shares edges with 3 Np, and corners with 6 Ba.", "The magnetic order is undecided, since the lowest states are too close to rank with confidence.", "The band gap is indirect, from Γ to M. Both edges of the gap belong to the majority spin. The least direct gap within one spin lies at M. r²SCAN puts the filled 5f levels of neptunium too high and the empty ones too low, so the real gap may be much wider than r²SCAN's, as it was by 1.5 to 2 eV in our tests of three dioxides.", "A run with spin–orbit coupling can settle in several states, so it was started both afresh and from the saved density of a run without the coupling. The start from the density gives the values with the coupling, since it ended 115 meV per Np atom below the fresh start, which had a gap of 0.12 eV. These starts can't rule out a still lower state. Each run that read the density was on the DFT code, and its time includes a repeat of the run that saved it."]}, "run_times": {"relaxation_and_ground_state": ["The learned potential PET-OMat, first guess at the structure, which DFT may not use (18 atoms): 9 s on 4 vCPUs (AMD EPYC).", "r²SCAN single point, 7 runs (18 atoms): from 5 s (75 k-points, light settings) to 21 s (75 k-points, spin-polarised, light settings) on 4 vCPUs (AMD EPYC), summing to 1.9 min.", "r²SCAN single point, 13 runs (spin-polarised): from 14 s (18 atoms, 192 k-points) to 1.9 min (36 atoms, 54 k-points, light settings) on 16 vCPUs, summing to 7.5 min.", "r²SCAN relaxation (18 atoms, 75 k-points, spin-polarised, 5 steps): 26 s on 16 vCPUs (AMD EPYC).", "r²SCAN single point with band energies, 3 runs (18 atoms, spin-polarised): from 9 s (48 k-points, bands at 15 k-points) to 43 s (196 k-points, bands at 9 k-points) on 16 vCPUs, summing to 72 s.", "r²SCAN+SOC single point with band energies, 4 runs (18 atoms, 48 k-points): from 2.1 min (bands at 15 k-points) to 5.8 min (with a search for the band edges over many further k-points) on 16 vCPUs, summing to 13 min.", "Together these used 6.1 vCPU-hours."]}}